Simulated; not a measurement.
{"material": "amorphous Nb₀.₇Zr₀.₃O₂.₃₅ on InGaAs₂", "family": "amorphous insulators on silicon, germanium and other cubic channels", "design": {"channel": "InGaAs2", "host": "Nb", "guest": "Zr", "share": 0.3, "nitrogen": 0}, "what": "one cell of amorphous Nb₀.₇Zr₀.₃O₂.₃₅", "formula": "Nb20Zr9O68", "method": "Quenched from the melt with the learned potential PET-MAD, which also gave the vibrations, and relaxed with its cell in r²SCAN (our DFT code). The gap with vibrations is from one snapshot, so its difference from the gap at rest is noisy. A gap is at Γ. It passes over one filled level for every 20 anions, and up to as many empty ones that are spread over fewer than ten atoms. Our DFT code is version 0.2.0, and VASP is version 6.6.1, in our patched build r10. PET-MAD gives forces in two ways, as the gradient of its energy and by a quicker direct prediction, which needn't agree with it. This cell was quenched with the gradient, and the glasses in the method's own check against measurements with the direct forces. The optical permittivity is from r²SCAN in VASP.", "check_against_measurements": {"summary": "This method failed its check, against internal photoemission from one group on 12 channels and photoemission from seven groups on silicon. Between channels, a change in the insulator's conduction edge over the channel's valence edge was 0.68 eV off (root mean square), where 0.5 was allowed and predicting no change gives 0.70. A change of insulator was 0.69 eV off for electrons, against 0.64, and 0.87 for holes, against 0.92. Without silica, both were about twice as far off as predicting no change. Against internal photoemission, the conduction edges of insulators other than silica lay 0.5 eV too low on silicon, on average, and 0.5 eV too high on germanium. Barriers for holes were 0.7 eV too high on average, and Al₂O₃'s and HfO₂'s on silicon 0.9 to 2.3 eV too high. Nine of the alloy channels weren't compared, SiGe among them. The channel's gap, which the barrier for electrons subtracts, is unchecked, as are the density, the permittivity and the bonds.", "properties": {}}, "caveats": ["By our own rule, a cell is partly crystallised if its cations' strongest Bragg peak is over half a perfect crystal's. Glassy ones have 0.15 to 0.4 of it, and some lie between.", "The hybrid's gaps of these glasses can miss those of real films by about 2 eV either way. Silica's is 9.9 eV against a measured 8.9 (Afanas'ev and Stesmans, 2000)."], "quench_ps": 14.1, "partly_crystallised": false, "density_g_cm3": 4.161, "optical_permittivity_zz": 4.06, "gap_ev": {"r2scan": 3.812, "hse06": 4.849, "dielectric_dependent_pbe0": 5.581, "dielectric_dependent_pbe0_with_vibrations": 5.219}, "cations": {"Nb": {"anions_around": 5.4, "median_bond_angstrom": 1.954}, "Zr": {"anions_around": 5.889, "median_bond_angstrom": 2.096}}, "largest_force_left_ev_angstrom": 0.05, "structure_from_learned_potential": {"lattice_angstrom": [[11.484, 0.0, 0.0], [0.0, 11.484, 0.0], [0.0, 0.0, 11.484]], "sites_fractional": [["O", 0.1053, 0.8749, 0.1968], ["Nb", 0.8867, 0.3352, 0.344], ["O", 0.8957, 0.6378, 0.7977], ["O", 0.1872, 0.367, 0.9118], ["Nb", 0.726, 0.2944, 0.0561], ["O", 0.3882, 0.6933, 0.3693], ["O", 0.1353, 0.1793, 0.1031], ["O", 0.8473, 0.8207, 0.6303], ["O", 0.6065, 0.5256, 0.4585], ["O", 0.5635, 0.7675, 0.5083], ["O", 0.3582, 0.1123, 0.1314], ["O", 0.3754, 0.9188, 0.55], ["O", 0.9201, 0.9113, 0.3912], ["O", 0.0543, 0.3562, 0.388], ["Nb", 0.165, 0.6783, 0.7728], ["Nb", 0.2248, 0.8641, 0.5831], ["O", 0.5537, 0.0542, 0.0022], ["O", 0.5581, 0.2929, 0.3795], ["Nb", 0.2032, 0.3014, 0.4828], ["O", 0.4482, 0.7948, 0.1596], ["O", 0.7008, 0.6079, 0.9344], ["O", 0.4866, 0.2206, 0.8284], ["Zr", 0.9927, 0.0627, 0.438], ["Nb", 0.3609, 0.76, 0.0044], ["Nb", 0.4783, 0.9695, 0.1435], ["O", 0.8093, 0.3546, 0.1987], ["O", 0.5402, 0.5761, 0.2196], ["O", 0.2125, 0.9453, 0.7389], ["O", 0.773, 0.8442, 0.8641], ["O", 0.2127, 0.4742, 0.4688], ["O", 0.6392, 0.8771, 0.0831], ["O", 0.0765, 0.9503, 0.5526], ["Zr", 0.1904, 0.3378, 0.0833], ["Nb", 0.6174, 0.3701, 0.5007], ["O", 0.9279, 0.5094, 0.3051], ["O", 0.4675, 0.9866, 0.7572], ["Zr", 0.4424, 0.2353, 0.242], ["O", 0.6881, 0.3386, 0.8953], ["O", 0.7797, 0.1463, 0.0462], ["Zr", 0.8153, 0.4901, 0.8399], ["O", 0.7746, 0.6042, 0.1539], ["O", 0.157, 0.624, 0.2786], ["O", 0.1362, 0.5273, 0.7522], ["O", 0.9817, 0.9556, 0.8134], ["O", 0.6389, 0.9911, 0.5921], ["Zr", 0.7416, 0.9764, 0.9799], ["O", 0.0636, 0.7687, 0.6713], ["O", 0.8723, 0.0989, 0.5799], ["O", 0.3179, 0.9398, 0.2348], ["O", 0.068, 0.7589, 0.8964], ["Zr", 0.2648, 0.7698, 0.2768], ["Nb", 0.1073, 0.3473, 0.7744], ["Zr", 0.974, 0.8034, 0.5072], ["O", 0.0615, 0.4318, 0.1376], ["O", 0.8569, 0.4317, 0.0047], ["O", 0.2771, 0.1118, 0.8872], ["O", 0.7874, 0.3608, 0.4668], ["Nb", 0.5566, 0.3548, 0.7715], ["Zr", 0.6289, 0.6929, 0.1182], ["O", 0.3026, 0.6895, 0.8677], ["Nb", 0.9135, 0.5251, 0.136], ["O", 0.6462, 0.7551, 0.291], ["Nb", 0.1889, 0.0353, 0.1687], ["Nb", 0.0356, 0.8205, 0.0575], ["O", 0.9889, 0.6646, 0.0946], ["Nb", 0.7376, 0.1033, 0.6613], ["Nb", 0.4321, 0.0709, 0.8823], ["O", 0.469, 0.4699, 0.8366], ["Nb", 0.1249, 0.0329, 0.8418], ["Nb", 0.9049, 0.8023, 0.7798], ["Nb", 0.5246, 0.8723, 0.6171], ["O", 0.7405, 0.0697, 0.8171], ["O", 0.3377, 0.3505, 0.1705], ["O", 0.8977, 0.8993, 0.0507], ["O", 0.8974, 0.1783, 0.3381], ["Nb", 0.0857, 0.5363, 0.387], ["O", 0.0016, 0.6303, 0.4843], ["O", 0.6741, 0.2548, 0.6432], ["Zr", 0.5686, 0.619, 0.8289], ["O", 0.1084, 0.1782, 0.5134], ["O", 0.1782, 0.803, 0.4336], ["O", 0.1314, 0.9689, 0.0035], ["O", 0.0743, 0.1824, 0.7963], ["Nb", 0.5466, 0.6543, 0.3628], ["O", 0.2147, 0.326, 0.6493], ["O", 0.9497, 0.3893, 0.7713], ["O", 0.3795, 0.9198, 0.9814], ["O", 0.1216, 0.0708, 0.3053], ["O", 0.4967, 0.373, 0.6158], ["O", 0.2334, 0.7291, 0.0947], ["O", 0.5848, 0.2845, 0.1269], ["O", 0.2734, 0.7219, 0.6485], ["O", 0.5435, 0.767, 0.7411], ["O", 0.6708, 0.4958, 0.7328], ["O", 0.4976, 0.6655, 0.9881], ["O", 0.5337, 0.0615, 0.2568], ["O", 0.3226, 0.2459, 0.3907]]}, "structure_after_r2scan": {"lattice_angstrom": [[11.243, 0.025, 0.404], [0.025, 11.566, -0.089], [0.404, -0.089, 11.577]], "sites_fractional": [["O", 0.0962, 0.8797, 0.2015], ["Nb", 0.8849, 0.3256, 0.3375], ["O", 0.9104, 0.6399, 0.8015], ["O", 0.2009, 0.3666, 0.9054], ["Nb", 0.7423, 0.2932, 0.0469], ["O", 0.3784, 0.6981, 0.3715], ["O", 0.1329, 0.183, 0.107], ["O", 0.8539, 0.8229, 0.6445], ["O", 0.5913, 0.5207, 0.4512], ["O", 0.5547, 0.7593, 0.5092], ["O", 0.3605, 0.1112, 0.1239], ["O", 0.3777, 0.9327, 0.5479], ["O", 0.9192, 0.9073, 0.4031], ["O", 0.0505, 0.3528, 0.3736], ["Nb", 0.1762, 0.6836, 0.7716], ["Nb", 0.2256, 0.8742, 0.5828], ["O", 0.5609, 0.0525, 0.0033], ["O", 0.5474, 0.2895, 0.3818], ["Nb", 0.1942, 0.3017, 0.4743], ["O", 0.4357, 0.7889, 0.1588], ["O", 0.7034, 0.605, 0.9337], ["O", 0.491, 0.2246, 0.8445], ["Zr", 0.9872, 0.0614, 0.4433], ["Nb", 0.3601, 0.7621, 0.0008], ["Nb", 0.4781, 0.9657, 0.1443], ["O", 0.8251, 0.3448, 0.1895], ["O", 0.5305, 0.5745, 0.2171], ["O", 0.2076, 0.9578, 0.7377], ["O", 0.7676, 0.8347, 0.8736], ["O", 0.1995, 0.471, 0.4612], ["O", 0.6317, 0.8749, 0.0853], ["O", 0.0742, 0.9575, 0.5568], ["Zr", 0.2008, 0.3355, 0.0754], ["Nb", 0.6067, 0.3697, 0.4981], ["O", 0.9198, 0.5075, 0.3032], ["O", 0.4682, 0.9917, 0.7622], ["Zr", 0.446, 0.2342, 0.236], ["O", 0.7001, 0.339, 0.8919], ["O", 0.7962, 0.1458, 0.0292], ["Zr", 0.825, 0.4921, 0.8389], ["O", 0.7672, 0.59, 0.149], ["O", 0.155, 0.6283, 0.2791], ["O", 0.1565, 0.5314, 0.7523], ["O", 0.9741, 0.9601, 0.8318], ["O", 0.6377, 0.9754, 0.5875], ["Zr", 0.7409, 0.9767, 0.9779], ["O", 0.0758, 0.7717, 0.6704], ["O", 0.8648, 0.0958, 0.5862], ["O", 0.3123, 0.9443, 0.2354], ["O", 0.0749, 0.7645, 0.8969], ["Zr", 0.2622, 0.7733, 0.2733], ["Nb", 0.1227, 0.3512, 0.7707], ["Zr", 0.9811, 0.8029, 0.5113], ["O", 0.0735, 0.4387, 0.1333], ["O", 0.8699, 0.4299, 0.9983], ["O", 0.2751, 0.112, 0.8987], ["O", 0.7797, 0.3607, 0.4637], ["Nb", 0.5656, 0.3531, 0.7768], ["Zr", 0.6255, 0.6869, 0.1151], ["O", 0.3126, 0.6935, 0.8626], ["Nb", 0.9157, 0.5214, 0.1354], ["O", 0.6375, 0.7526, 0.2838], ["Nb", 0.1861, 0.0393, 0.1658], ["Nb", 0.0337, 0.821, 0.0647], ["O", 0.9855, 0.6653, 0.0976], ["Nb", 0.7216, 0.0933, 0.6633], ["Nb", 0.4345, 0.0738, 0.8919], ["O", 0.4754, 0.4712, 0.8451], ["Nb", 0.1206, 0.0405, 0.8502], ["Nb", 0.9106, 0.8041, 0.7889], ["Nb", 0.5168, 0.8648, 0.6199], ["O", 0.7288, 0.0585, 0.8157], ["O", 0.3457, 0.3466, 0.1605], ["O", 0.8912, 0.8941, 0.0576], ["O", 0.888, 0.1704, 0.3432], ["Nb", 0.0753, 0.5343, 0.3795], ["O", 0.9931, 0.6275, 0.4863], ["O", 0.6625, 0.2453, 0.645], ["Zr", 0.5743, 0.6185, 0.8268], ["O", 0.0876, 0.1904, 0.5163], ["O", 0.1765, 0.8065, 0.4381], ["O", 0.1266, 0.9718, 0.0094], ["O", 0.0796, 0.1889, 0.8044], ["Nb", 0.5369, 0.6518, 0.3607], ["O", 0.2239, 0.3228, 0.6372], ["O", 0.9646, 0.3939, 0.7622], ["O", 0.3824, 0.9209, 0.985], ["O", 0.1188, 0.0759, 0.3071], ["O", 0.4958, 0.3787, 0.6292], ["O", 0.2243, 0.7347, 0.0913], ["O", 0.5977, 0.2838, 0.1264], ["O", 0.2935, 0.7413, 0.6504], ["O", 0.5439, 0.7663, 0.7443], ["O", 0.6829, 0.4941, 0.7329], ["O", 0.4968, 0.6644, 0.988], ["O", 0.5306, 0.0616, 0.2526], ["O", 0.314, 0.2391, 0.3773]]}, "run_times": ["r²SCAN and HSE06 on the channel's crystal in our DFT code (8 atoms): 279 s on 16 vCPUs (AMD EPYC).", "melt and quench of the insulator on the channel with PET-MAD, 10 runs (234 atoms): 508 to 1,313 s each on 16 vCPUs (AMD EPYC, Intel Xeon).", "r²SCAN relaxation of the stack in our DFT code, 10 runs (234 atoms): 307 to 776 s each on 16 vCPUs (AMD EPYC, Intel Xeon).", "melt, quench and vibrations of the glass with PET-MAD, on its energy's gradient, 6 runs (97 atoms): 2,373 to 2,907 s each on 4 vCPUs (AMD EPYC, Intel Xeon).", "r²SCAN relaxation of the glass in our DFT code, 6 runs (97 atoms): 133 to 528 s each on 16 vCPUs (AMD EPYC, Intel Xeon).", "levels of the glass in our DFT code, once with HSE06 and twice with dielectric-dependent PBE0, 6 runs (97 atoms): 214 to 276 s each on 16 vCPUs (AMD EPYC)."]}